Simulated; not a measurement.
{"formula": "Na3SrEu2Sb3", "space_group": "Amm2", "property": "plasma frequency and Fermi velocity", "method": {"name": "r²SCAN+rVV10", "program": "The DFT code and BoltzTraP2 26.3.1", "known_error": "In our tests on 28 metals, its plasma frequencies missed the measured ones by 13% in the median and were mostly too high, most of all in the magnets Fe and FeSn, at 1.7 and 2.6 times the measured."}, "notes": ["These are the figures of the magnetic order that is given, and can change much with that order.", "The remaining notes are on the crystal's structure and ground state.", "r²SCAN can make the volume of a compound of divalent Eu 5% too small."], "caution": "Some of these results are doubtful; see the notes after them.", "values": {"plasma_frequency_eV": null, "rms_fermi_velocity_1e5_m_per_s": null, "resistivity_times_mean_free_path_1e-16_ohm_m2": null, "spin_polarisation_of_current_percent": null}, "structure": {"cell": {"a": 4.808, "b": 14.127, "c": 8.09}, "sites": [["Na", "2a", 0, 0, 0], ["Na", "4d", 0, 0.1207, 0.3628], ["Sr", "2b", 0.5, 0, 0.6631], ["Eu", "4e", 0.5, 0.2088, 0.0351], ["Sb", "2b", 0.5, 0, 0.2379], ["Sb", "4d", 0, 0.1687, 0.744]], "relaxed_in": "r²SCAN+rVV10", "starting_structure": "a calculated one from the Open Quantum Materials Database"}, "ground_state": {"method": "r²SCAN+rVV10", "program": "dft", "energy_above_hull_meV_per_atom": 1, "magnetic_order": "ferromagnetic", "kind_of_order_is_decided_in_this_method": false}, "notes_on_the_results": {"notes": ["BoltzTraP2 interpolated the bands from 6303 irreducible k-points. The sums over the Fermi surface are at 300 K, without spin–orbit coupling. The plasma frequency is Drude's, unscreened. All electrons are taken to have one mean free path λ, which isn't calculated. Correlations that make electrons heavier are left out. The figures below failed a check, so they are only a guide, and aren't given as values.", "The plasma frequency is 0.31 eV along a, 0.08 along c and 0.07 along b, with a root mean square of 0.19. The root-mean-square velocity is 2.36 × 10⁵ m/s.", "The resistivity times λ is 1800 × 10⁻¹⁶ Ω m² along a, 14000 along c and 19000 along b, with a harmonic mean of 4400. A product of over 999 isn't given as a value, since it is only rough, and the k-mesh's noise can make it far too low.", "The mean plasma frequency is 0.19 eV for the majority spin and 0.00 eV for the minority spin, which add in squares. In these sums the two spins have 0.01 and 0.00 states per eV and atom. With one relaxation time, the current's spin polarisation is 100%, in favour of the majority spin.", "With under 0.02 states per eV and atom at the Fermi level the sums are unsure, since the k-meshes may miss or misjudge such small pockets of carriers. The valence and conduction bands overlap by next to nothing, if at all, so the number of carriers depends strongly on the temperature.", "A plasma frequency under 0.2 eV may be mostly the k-mesh's noise.", "r²SCAN+rVV10 puts europium's filled 4f states too high, so the real crystal may be a semiconductor, with no Fermi surface.", "The remaining notes are on the crystal's structure and ground state.", "The magnetic order is undecided, since the lowest states are too close to rank with confidence.", "r²SCAN puts europium's filled 4f states too high, which often closes a gap, and then makes its magnetic order unreliable. In that functional the crystal's electrons nearly fill whole bands, so the real one may well be a semiconductor.", "Spin–orbit coupling takes the ground state's density of states at the Fermi level from 0.01 to 0.08 per eV per atom.", "r²SCAN+rVV10 can choose the wrong magnetic order in a metal."]}, "run_times": {"this_property": ["r²SCAN+rVV10 single point with band energies, 23 runs (9 atoms, 324 k-points, spin-polarised): from 36 s (bands at 320 k-points) to 2.4 min (bands at 700 k-points) on 16 vCPUs, summing to 29 min.", "BoltzTraP2, band interpolation and Boltzmann transport, 5 runs (9 atoms, 17 bands): from 4 s (354 irreducible k-points) to 34 s (2,370 irreducible k-points) on 4 vCPUs (AMD EPYC), summing to 55 s.", "BoltzTraP2, band interpolation and Boltzmann transport (9 atoms, 17 bands, 6,303 irreducible k-points): 2.2 min on 32 vCPUs (AMD EPYC).", "Together these used 8.9 vCPU-hours."]}}